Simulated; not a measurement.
{"formula": "Ba3ScTi2O9", "space_group": "P-3m1", "property": "optical response and colour of a metal", "method": {"name": "r²SCAN", "program": "dft", "known_error": "In our tests on 21 metals, its reflectance near 633 nm missed the measured one by 4 percentage points in the median, but by 19 to 28 in copper, TiN and AuAl₂, and in an earlier test by 38 in VN."}, "notes": ["The spectrum is that of independent particles, without local fields or spin–orbit coupling. The free electrons' damping isn't calculated, but taken as 0.1 eV. The transitions between bands are smeared by 0.1 eV, and their lifetimes, which would smooth peaks and dips, are left out.", "A reflectance is a flat surface's at normal incidence, and the colour is that of its mirror reflection in daylight. They and ε are means over polarisations. The film is free-standing and has that mean ε, and the sunlight is AM1.5G. The sphere is far smaller than the wavelength, and a value for a range is a mean over photon energy.", "These are the figures of the magnetic order that is given, and can change much with that order. The plasma energy and colour can be far off if the moments are false.", "The lowest plasmon is taken as the first energy at which ε₁ rises through zero with an ε₂ under 2, or under 5 if that zero is sharp. The strongest peak of energy loss can lie far higher.", "The remaining notes are on the crystal's structure and ground state.", "r²SCAN can give a metal moments that are too large, or that the real one lacks, and can choose the wrong order."], "caution": "The crystal's structure or ground state is in some doubt; see the notes after the results.", "structure": {"cell": {"a": 5.737, "c": 7.042}, "sites": [["Ba", "1a", 0, 0, 0], ["Ba", "2d", "1/3", "2/3", 0.3292], ["Sc", "1b", 0, 0, 0.5], ["Ti", "2d", "1/3", "2/3", 0.8257], ["O", "3e", 0.5, 0, 0], ["O", "6i", 0.1726, 0.8274, 0.6751]], "relaxed_in": "r²SCAN", "starting_structure": "a calculated one from the Alexandria database"}, "values": {"unscreened_plasma_energy_of_free_electrons_eV": 1.43, "least_unscreened_plasma_energy_over_polarisations_eV": 1.07, "polarisation_of_plasmon_and_onset": "across c", "lowest_plasmon_eV": 0.92, "interband_onset_eV": null, "width_of_clear_window_above_plasmon_eV": 2.47, "reflectance_percent": {"450 nm": 16, "550 nm": 14, "633 nm": 13, "650 nm": 13}, "permittivity_at_633_nm": {"ε1": 4.5, "ε2": 0.08}, "interband_ε2": {"0.5 eV": 4.5, "0.75 eV": 1.2, "1 eV": 0.49, "1.25 eV": 0.1, "1.5 eV": 0.04, "2 eV": 0.07, "3 eV": 0.15, "5 eV": 4.8}, "colour_CIELAB": {"L*": 44, "a*": 0, "b*": -4, "C*": 4}, "sunlight_absorbed_by_an_opaque_piece_percent": 84, "daylight_through_a_10_nm_film_percent": 93, "width_of_hyperbolic_range_eV": 0.0, "absorption_of_a_small_sphere_in_water_um2_per_um3": {"400 to 700 nm": 0.67, "700 to 1350 nm": 1.2}, "mean_interband_ε2_from_800_to_2500_nm": 0.87}, "ground_state": {"method": "r²SCAN", "program": "dft", "energy_above_hull_meV_per_atom": 26, "magnetic_order": "ferromagnetic", "kind_of_order_is_decided_in_this_method": false}, "notes_on_the_results": {"notes": ["The free electrons' plasma energy is 1.43 eV (1.6 across c and 1.1 along c). The plasmon is given for light polarised across c, where the crystal conducts best. With the transitions between bands, the lowest plasmon lies at 0.92 eV, where that polarisation's ε₁ rises through zero and ε₂, with the free electrons' part, is 0.92. By axis, the lowest plasmons are: 0.92 eV across c and 0.85 eV along c.", "Up to 8 eV, the mean ε₂ of the transitions between bands has local peaks of 0.34 at 2.3 eV, 6.0 at 4.8 eV and 4.4 at 6.4 eV. For light polarised across c, the ε₂ of the transitions between bands is already over 1 at 0.3 eV, the lowest energy that is looked at, so no onset is given. But it falls under 1 higher up. Counting only energies below 5 eV, it stays there longest from 0.75 eV, and that stretch ends at 3.39 eV. It stays under 1 from the plasmon up to 3.39 eV, which is a clear window of 2.47 eV.", "Between 0.5 and 5 eV, a small sphere of it in water absorbs with its most prominent peak at 0.71 eV, where its cross-section for each volume is 35 μm² per μm³ and ε is −3.3 + 1.9i for the polarisation that absorbs most. By 5 eV that cross-section has risen further, to 42. The sphere's plasmon needs ε₁ near −3.5 and a small ε₂.", "From 0.86 eV to 0.92 eV, ε₁ is negative for one polarisation and positive for another. But to count as hyperbolic it has to be larger in size than ε₂ in both, and no such range is 0.05 eV wide. Within that stretch it comes nearest at 0.89 eV, where ε is −0.33 + 1.0i across c and 0.34 + 1.3i along c.", "The remaining notes are on the crystal's structure and ground state.", "The magnetic order is undecided, since the lowest states are too close to rank with confidence.", "The ground state's Fermi level lies about 0.2 eV below a gap of about 2.7 eV, with 1 hole between them for every 15 atoms. The crystal's carriers and moments are those of holes in its anions' p bands. A functional without exact exchange spreads such holes too far, and so can a hybrid on the same symmetric structure. A real crystal would probably trap them, on single anions or in bonds between two, and not be a magnetic metal."]}, "run_times": {"this_property": ["r²SCAN single point with independent-particle optics (15 atoms, 486 k-points, 153 bands, k·p interpolation between the k-points, spin-polarised): 54 s on 16 vCPUs (AMD EPYC)."]}}